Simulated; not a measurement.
{"formula": "Ca3Mn2N4", "space_group": "Pnna", "property": "magnetic ground state among collinear orders", "method": {"name": "r²SCAN", "program": "dft", "known_error": "On insulators without a U in our tests, it told rightly whether a magnet has a net moment or is an antiferromagnet in 124 of 135, missed measured ordered moments by 0.4 μB on average, and gave an order to 9 of 22 that really have none. Its competing phases and elements may have used any of our builds. Put on one zero, their energies agreed within 0.13 meV per atom in nine of ten, but about one magnetic run in fifty ended in another state."}, "notes": ["The moments are spins alone, and a site's is that within a sphere whose radius is about 0.4 of its atom's shortest bond.", "A label such as Mn1 counts that element's sites, in the structure's order."], "caution": "Some of these results are doubtful; see the notes after them.", "structure": {"cell": {"a": 5.605, "b": 9.701, "c": 9.024}, "sites": [["Ca", "4c", 0.25, 0, 0.0992], ["Ca", "8e", 0.1107, 0.1562, 0.4152], ["Mn", "4c", 0.25, 0, 0.7667], ["Mn", "4d", 0.6363, 0.25, 0.25], ["N", "8e", 0.0018, 0.0816, 0.6627], ["N", "8e", 0.1254, 0.64, 0.6229]], "relaxed_in": "r²SCAN", "starting_structure": "a calculated one from the Materials Project"}, "values": {"magnetic_order": "antiferromagnetic", "kind_of_order_is_decided_in_this_method": true, "net_moment_μB_per_formula_unit": 0.0, "site_moments_μB": {"Mn1": [1.6, -1.6], "Mn2": [3.03, -3.03]}, "list_of_orders": [{"order": "the ground state's order (spins opposed in all of the Mn1–Mn2 pairs at 2.51 Å, none of the Mn2–Mn2 pairs at 5.01 Å and half of the Mn1–Mn1 pairs at 5.06 Å)", "energy_meV_per_magnetic_atom": -10.4}, {"order": "spins opposed in all of the Mn1–Mn2 pairs at 2.51 Å, none of the Mn2–Mn2 pairs at 5.01 Å and all of the Mn1–Mn1 pairs at 5.06 Å", "energy_meV_per_magnetic_atom": -5.5}, {"order": "spins opposed in all of the Mn1–Mn2 pairs at 2.51 Å, none of the Mn2–Mn2 pairs at 5.01 Å and none of the Mn1–Mn1 pairs at 5.06 Å", "energy_meV_per_magnetic_atom": 0}]}, "ground_state": {"method": "r²SCAN", "program": "dft", "energy_above_hull_meV_per_atom": 19}, "notes_on_the_results": {"notes": ["By their coarse meshes of k-points, the list's energies can be several meV off.", "Spins are opposed in all of the Mn1–Mn2 pairs at 2.51 Å.", "This is the lowest state found from 43 collinear starts. The list's distances and energies, per Mn, are from rougher runs with fewer k-points, on the structure relaxed from parallel spins. With the full k-points, and relaxed only where that promised a gain, this state lies 10.4 meV per Mn below the state that parallel spins led to. Relaxing this order promised next to no gain, so its structure is the one to which the parallel start relaxed. Some spins of a parallel start turned over by themselves, so there is no relaxed parallel state to compare with. The list leaves out further states, from +53 up. In the list, the state at 0 is a metal.", "Without a U, the gap in r²SCAN of a compound with moments on an open d shell can be several times too narrow."]}}